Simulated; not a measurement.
{"formula": "Cs2CaCdI6", "space_group": "P-3m1", "property": "orbital make-up of the electronic states", "method": {"name": "r²SCAN+rVV10, with Löwdin's projections of the states", "program": "our DFT code", "known_error": "In our tests on 61 crystals, our DFT code and VASP agreed within 0.05 eV on a centre and 1 point on a share nine times in ten, but another choice of orbitals often changes a share by 10 to 60% of itself, and typically moves a centre by 0.1 eV, or by 0.3 for an early metal's d and 0.7 for a metal's p."}, "notes": ["Our DFT code projects the states on free atoms' orbitals, made orthogonal by Löwdin's method, and our own script averages over energy, so counts and shares are approximate.", "A shell's centre is the mean energy of the middle 80% of its filled states, over all its element's atoms, and its marks are the means around their 10% and 90% points. Its count includes its share of the bonds, so a formally empty shell has one too.", "In our tests against measurement (in arXiv:1505.05245 and arXiv:2007.11150), r²SCAN put the d states of Zn and Cd 1.6 to 3.2 eV too high.", "Energies are from the valence-band top, and states are counted down to −17 eV. A shell may have gaps between its marks, so its centre is a mean and needn't be a level. Weight in a distant band can pull a mark far out, and the centre too.", "The shares of the highest filled and the lowest empty state are means over any states that are degenerate with them. Those within 0.3 eV can differ, since a flatter band nearby can outweigh that state.", "The empty d shell of Ca is projected on for the shares, and not for the counts.", "The empty d shell of Cs isn't projected on, so the other atoms' shares take in part of that weight.", "The d shell of Ca is wide enough to take in part of the neighbours' states, so its weight in the filled states can be too high.", "These states are calculated without spin–orbit coupling, which would split Cs 5p and I 5p.", "The remaining notes are on the crystal's structure and ground state.", "The gap of a halide in r²SCAN+rVV10 is typically 25 to 35% too narrow, by our tests.", "With spin–orbit coupling a gap in r²SCAN+rVV10 is usually too narrow, so it needn't be nearer the real one than the gap without."], "caution": "Some of these results are doubtful; see the notes after them.", "values": {"filled_shells": {"Cs 5p": {"electrons_per_atom": 6.0, "centre_eV": -7.55, "lower_mark_eV": -7.6, "upper_mark_eV": -7.5}, "Cd 4d": {"electrons_per_atom": 10.0, "centre_eV": -7.78, "lower_mark_eV": -7.8, "upper_mark_eV": -7.7}, "I 5p": {"electrons_per_atom": 5.6, "centre_eV": -1.26, "lower_mark_eV": -2.5, "upper_mark_eV": -0.3}}, "shares_within_0.3_eV_of_the_valence_band_top_percent": {"I 5p": 97, "Cd 4d": 1, "Ca 3d": 1, "the rest": 1}, "shares_within_0.3_eV_of_the_conduction_band_bottom_percent": {"I 5p": 29, "Ca 3d": 2, "the rest": 69}, "shares_of_the_highest_filled_state_percent": {"I 5p": 100}, "shares_of_the_lowest_empty_state_percent": {"I 5p": 29, "Ca 3d": 3, "the rest": 69}}, "structure": {"cell": {"a": 8.308, "c": 7.176}, "sites": [["Cs", "2d", "1/3", "2/3", 0.2574], ["Ca", "1a", 0, 0, 0], ["Cd", "1b", 0, 0, 0.5], ["I", "6i", 0.1706, 0.8294, 0.7402]], "relaxed_in": "r²SCAN+rVV10", "starting_structure": "a calculated one from the Alexandria database"}, "ground_state": {"method": "r²SCAN+rVV10", "program": "our DFT code", "energy_above_hull_meV_per_atom": 7, "magnetic_order": "none"}, "notes_on_the_results": {"notes": ["The highest energy at which Cs 5p holds most of the states is −7.48 eV, and the next band begins 3.45 eV above that.", "The rest of the states lies in shells that aren't named, such as most elements' outer s, or in no orbital, as between the atoms. At the conduction-band bottom it is so large that the named shells are a poor description. Most metals' empty p shells aren't projected on, so their neighbours' counts and shares take in part of that weight."]}, "run_times": {"this_property": ["Our DFT code, r²SCAN+rVV10 single point with density of states, 2 runs (10 atoms, 4×4×4 k-mesh, 8×8×8 k-mesh for the density of states): 21 to 25 s each on 16 vCPUs (Intel Xeon).", "Of these, the runs added for the analysis of the shells (methods run: r²SCAN+rVV10) used 6.7 vCPU-minutes.", "Of these, the runs added for the analysis of the band edges (methods run: r²SCAN+rVV10) used 5.6 vCPU-minutes.", "A calculation may also rest on runs that weren't added for it."]}}